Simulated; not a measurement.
{"formula": "LaMnSbO", "space_group": "P4/nmm", "property": "relaxed structure and formation energy", "method": {"name": "r²SCAN", "program": "dft", "known_error": "On compounds other than oxides and halides in our tests, it missed measured formation enthalpies by 0.06 eV per atom and volumes by 1.6% on average. Its competing phases and elements may have used any of our builds. Put on one zero, their energies agreed within 0.13 meV per atom in nine of ten, but about one magnetic run in fifty ended in another state."}, "notes": ["A learned potential took the relaxation's first steps, and DFT finished it. No distortion of lower symmetry was looked for, except any that an order of spins or orbitals brings, so the crystal may be unstable against one.", "The values with spin–orbit coupling rest on a further run, with no atom moved and the spins started along c. All the others leave it out.", "The hull is built from a list of measured and predicted phases of these elements, in the same method. Most of those were relaxed by a learned potential and then loosely by DFT, which in a few left the potential's cell as it was.", "In our tests the cohesive energies of 22 transition metals missed by 0.4 eV per atom on average, and a compound carries its elements' errors in proportion.", "Our list of phases has no other structure of this formula, so none was compared.", "r²SCAN can choose the wrong magnetic order, or give one to a crystal that really has none."], "caution": "Some of these results are doubtful; see the notes after them.", "structure": {"origin_choice": 2, "cell": {"a": 4.246, "c": 9.614}, "sites": [["La", "2c", 0.25, 0.25, 0.3812], ["Mn", "2a", 0.75, 0.25, 0], ["Sb", "2c", 0.25, 0.25, 0.8221], ["O", "2b", 0.75, 0.25, 0.5]], "relaxed_in": "r²SCAN", "before_relaxation": {"source": "a calculated one from the Materials Project", "space_group": "P4/nmm", "origin_choice": 2, "cell": {"a": 4.32, "c": 9.729}, "sites": [["La", "2c", 0.25, 0.25, 0.3858], ["Mn", "2a", 0.75, 0.25, 0], ["Sb", "2c", 0.25, 0.25, 0.8112], ["O", "2b", 0.75, 0.25, 0.5]]}}, "values": {"formation_energy_eV_per_atom": -2.025, "energy_above_hull_meV_per_atom": 0, "cohesive_energy_eV_per_atom": 5.16, "band_gap_eV": 0.73, "gap_is_direct": false, "least_direct_gap_eV": 1.05, "density_g_per_cm3": 6.35, "volume_Å3_per_atom": 21.66, "magnetic_order": "antiferromagnetic", "kind_of_order_is_decided_in_this_method": true, "net_moment_μB_per_formula_unit": 0.0, "formation_energy_with_spin_orbit_eV_per_atom": -2.025, "band_gap_with_spin_orbit_eV": 0.64, "dimensions_of_bonding": 3, "is_polar": false, "nearest_neighbours_Å": {"La–O": 2.41, "Mn–Sb": 2.73}, "neighbours": {"La": "4 O at 2.41 Å, 4 Sb at 3.58 Å and 4 La at 3.77 Å [1 more Sb at 4.24 Å]", "Mn": "4 Sb at 2.73 Å and 4 Mn at 3.00 Å", "Sb": "4 Mn at 2.73 Å and 4 La at 3.58 Å [1 more La at 4.24 Å]", "O": "4 La at 2.41 Å [OLa₄ tetrahedron, angles 103 to 123°]"}, "lowest_mixture_of_other_formulas": [{"formula": "La2SbO2", "space_group": "Cmce", "share_of_atoms": 0.625, "formation_energy_eV_per_atom": -2.971, "structure_is_from": "our own calculations"}, {"formula": "Mn2Sb", "space_group": "P4/nmm", "share_of_atoms": 0.375, "formation_energy_eV_per_atom": -0.169, "structure_is_from": "the Materials Project"}], "energy_above_that_mixture_meV_per_atom": -104}, "measured": ["The measured magnetic order is antiferromagnetic, in a C-type pattern, at 1.5 K, by neutron diffraction, on a powder (Zhang et al., arXiv:1602.06993, 2016).", "The measured ordered moment of its Mn atoms is 3.45 μB, at about 2 K, by neutron diffraction, on a powder (Zhang et al., arXiv:1602.06993, 2016).", "The measured Néel temperature is 255 K, by neutron diffraction, on a powder (Zhang et al., arXiv:1602.06993, 2016).", "The measured direction of the moments is along c, at 1.5 K, by neutron diffraction, on a powder (Zhang et al., arXiv:1602.06993, 2016).", "A real order can be non-collinear, or repeat over a longer distance than any of the few arrangements that are calculated.", "An ordered moment that is measured by neutrons includes the orbital part, and in an antiferromagnet is lowered by zero-point fluctuations of the spins, while a calculated one is the spin within a sphere."], "notes_on_the_results": {"notes": ["Through its 4 O, La shares edges with 4 La, and corners with 4 La (La–O–La 123°). That count leaves out Mn and Sb.", "The formation energy is relative to double hcp La, antiferromagnetic δ-Mn (lower in r²SCAN than its usual form), rhombohedral Sb and O₂ molecules.", "The relaxed crystal is itself among the listed phases, one from the Materials Project, and the Materials Project or the COD lists a sample in its space group.", "The band gap is indirect, from Γ to M. The least direct gap lies at a point near k = (0, 0, 0.14). Here k is in the reciprocal axes of the conventional cell.", "Without a U, the gap in r²SCAN of a compound with moments on an open d shell can be several times too narrow."]}, "run_times": {"relaxation_and_ground_state": ["r²SCAN single point, 7 runs (spin-polarised): from 15 s to 25 s (both of those: 16 atoms, 128 k-points, light settings) on 4 vCPUs, summing to 2.3 min.", "r²SCAN single point, 4 runs (16 atoms, 128 k-points, spin-polarised, light settings): 8 to 11 s each on 16 vCPUs (AMD EPYC), summing to 38 s.", "r²SCAN relaxation, 2 runs (8 atoms, spin-polarised, 6 steps): 22 s (216 k-points) and 25 s (100 k-points) on 4 vCPUs.", "r²SCAN single point with band energies (8 atoms, 216 k-points, bands at 91 k-points, spin-polarised): 12 s on 16 vCPUs (AMD EPYC).", "r²SCAN single point with band energies, 3 runs (8 atoms, spin-polarised): from 17 s (64 k-points, bands at 12 k-points) to 25 s (216 k-points, bands at 18 k-points) on 4 vCPUs (AMD EPYC), summing to 65 s.", "r²SCAN+SOC single point with band energies (8 atoms, 64 k-points, bands at 12 k-points): 1.7 min on 4 vCPUs (AMD EPYC).", "Together these used 37 vCPU-minutes."]}}